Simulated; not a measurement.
{"title": "Cr dissolved in IrO₂", "series": ["Cr in conducting borides, oxides and phosphides, between the sites", "Cr in conducting borides, oxides and phosphides, on a metal's site", "Guests in IrO₂, between the sites", "Guests in IrO₂, on the Ir site"], "method": "Plane-wave PAW DFT in our DFT code, in a neutral periodic cell of the ideal crystal, of fixed size, at 0 K, with no zero-point energy or spin–orbit coupling. The learned potentials PET-MAD-S 1.6 and PET-OMat-S 1.0 proposed starting structures, and give none of the values. r²SCAN relaxed them with quicker settings: a 2×2×2 k-mesh, a smearing of 0.2 eV, coarser grids, larger cores for a host's late metals, and plane waves that fade out around 390 eV. r²SCAN's energies are single points at those structures, on a 5×5×5 mesh (interpolated from a coarser one) with that cutoff at 570 eV and a search for lower electronic and magnetic states, and are extrapolated from a smearing of 0.1 eV to none. PBEsol, RPBE and optB86b-vdW gave single points on the coarse mesh, with spin only where r²SCAN has moments and with those structures stretched to each one's own lattice, and take r²SCAN's correction for the mesh.", "definitions": "A solution energy is that of putting one guest atom in the crystal, and is positive where that costs energy. The guest comes from body-centred cubic Cr, begun antiferromagnetic, whose atoms' moments, in μB, are 2.5 in r²SCAN, 0.0 in PBEsol, 1.4 in RPBE and 0.8 in optB86b-vdW. A removed host atom goes to a reservoir at either of two limits. Each is where the host meets that pure element (face-centred cubic Ir; O₂ gas) or, if that comes first, where the other element's vacancies cost nothing. Each method has its own limits, which are named as in r²SCAN. These are outer bounds, which ignore antisites, the host's other compounds and any that the guest would form. A relaxation volume is by how much the defect would swell the crystal at a fixed shape (which the bulk modulus also assumes), from the cell's pressure. The strain energy is roughly what that swelling would take off the solution energy, and hasn't been taken off. A route's highest saddle includes the making of any vacancy, and so is its activation energy in equilibrium, along its easiest direction. Routes and sites that aren't listed aren't compared, and may be lower.", "known_errors": "These solution energies haven't been checked against measurements. Interstitials' barriers in compounds haven't been checked against measurements. In compounds, activation energies were on average 51% off the measured ones, and 9 of 10 were too high. That misses our mark for the values. In tests, a final mesh 1.6 times as dense moved 9 solution energies by 0.03 eV on average (0.9% of their size, and 0.06 eV at most). Cells of twice the size moved 15 solution energies by 0.05 eV on average (1.4% of their size, and 0.19 eV at most). VASP in our DFT code's place moved 9 solution energies by 0.01 eV on average (0.3% of their size, and 0.03 eV at most).", "doubts": ["Some of these results are doubtful; see the notes after them."], "host": {"name": "IrO₂", "structure": "rutile", "space_group": "P4_2/mnm (136)", "r²SCAN lattice constants, Å": [4.488, 4.488, 3.161], "r²SCAN bulk modulus, GPa": 305, "supercell": "144 sites, at least 12.69 Å from their images", "formation energy, eV per atom": {"r²SCAN": -0.95, "PBEsol": -0.88, "RPBE": -0.61, "optB86b-vdW": -0.95}, "r²SCAN mean Bader charges, e": {"Ir": 1.86, "O": -0.93}, "r²SCAN chemical potentials, in eV from the pure elements'": {"Ir-rich": {"Ir": 0.0, "O": -1.43}, "O-rich": {"Ir": -2.86, "O": 0.0}}}, "sites": {"on the Ir site": {"solution energy, eV": {"against pure Ir": {"r²SCAN": -3.84, "PBEsol": -3.22, "RPBE": -3.44, "optB86b-vdW": -3.36}, "Ir-rich": {"r²SCAN": -3.84, "PBEsol": -3.22, "RPBE": -3.44, "optB86b-vdW": -3.36}, "O-rich": {"r²SCAN": -6.7, "PBEsol": -5.88, "RPBE": -5.27, "optB86b-vdW": -6.2}}, "agreement": "r²SCAN, PBEsol, RPBE and optB86b-vdW put its value against pure Ir from -3.84 to -3.22 eV, a spread of 16% of r²SCAN's value.", "in r²SCAN": {"guest's nearest atoms' distances, Å": {"O": [1.95, 1.95, 1.96, 1.96, 1.96, 1.96]}, "guest's Bader charge, e": 1.97, "guest's Bader volume, Å³": 7.5, "guest's moment, μB": 2.45, "relaxation volume, Å³": -2.8, "those distances in the perfect crystal, Å": {"O": [1.96, 1.96, 1.99, 1.99, 1.99, 1.99]}, "guest's distance from the site, Å": 0.0, "largest move of a host atom, Å": 0.04, "strain energy of the fixed cell, eV": 0.0, "atoms around the guest (x y z from it, Å)": "O -1.38 -1.38 0.00; O 1.38 1.38 0.00; O 0.86 -0.86 1.54; O -0.86 0.86 -1.54; O -0.86 0.86 1.54; O 0.86 -0.86 -1.54; Ir 0.00 0.00 3.12; Ir 0.00 0.00 -3.12; O 3.11 -1.39 0.00; O -3.11 1.39 0.00; O 1.39 -3.11 0.00; O -1.39 3.11 0.00"}}, "added, as an interstitial": {"solution energy, eV": {"r²SCAN": 0.51, "PBEsol": 1.28, "RPBE": 1.02, "optB86b-vdW": 1.06}, "agreement": "r²SCAN, PBEsol, RPBE and optB86b-vdW put it from 0.51 to 1.28 eV, a spread of 151% of r²SCAN's value.", "in r²SCAN": {"form": "The guest lies off the sites, 1.81 Å from the nearest.", "guest's nearest atoms' distances, Å": {"O": [1.88, 1.88, 1.88, 1.89]}, "guest's Bader charge, e": 1.61, "guest's Bader volume, Å³": 7.6, "guest's moment, μB": 2.09, "relaxation volume, Å³": 12.4, "atoms around the guest (x y z from it, Å)": "O 0.90 1.43 -0.83; O -1.43 0.90 0.83; O 1.43 -0.90 0.84; O -0.90 -1.43 -0.83; Ir 2.35 -0.03 -0.82; Ir -2.35 0.03 -0.82; Ir 0.03 2.35 0.82; Ir -0.03 -2.35 0.82; O 1.41 -0.89 -2.40; O -1.41 0.89 -2.40; O -0.89 -1.41 2.40; O 0.89 1.41 2.40; Ir -0.01 2.29 -2.41; Ir 2.29 0.01 2.41; Ir 0.01 -2.29 -2.41; Ir -2.29 -0.01 2.41; O 3.14 0.85 0.80; O -3.14 -0.85 0.79; O -0.85 3.14 -0.79; O 0.85 -3.14 -0.79", "strain energy of the fixed cell, eV": 0.1}}}, "compared": {"Ir-rich": {"lowest of these sites": {"r²SCAN": "Ir site", "PBEsol": "Ir site", "RPBE": "Ir site", "optB86b-vdW": "Ir site"}, "each route's highest saddle over the guest on its lowest site, eV": {"as an interstitial": {"r²SCAN": 4.63, "PBEsol": 4.95, "RPBE": 4.86, "optB86b-vdW": 4.82}, "by Ir vacancies": {"r²SCAN": 8.36, "PBEsol": 7.46, "RPBE": 6.06, "optB86b-vdW": 7.41}}, "lowest of these routes": {"r²SCAN": "as an interstitial", "PBEsol": "as an interstitial", "RPBE": "as an interstitial", "optB86b-vdW": "as an interstitial"}}, "O-rich": {"lowest of these sites": {"r²SCAN": "Ir site", "PBEsol": "Ir site", "RPBE": "Ir site", "optB86b-vdW": "Ir site"}, "each route's highest saddle over the guest on its lowest site, eV": {"as an interstitial": {"r²SCAN": 7.48, "PBEsol": 7.6, "RPBE": 6.68, "optB86b-vdW": 7.65}, "by Ir vacancies": {"r²SCAN": 5.5, "PBEsol": 4.8, "RPBE": 4.24, "optB86b-vdW": 4.57}}, "lowest of these routes": {"r²SCAN": "by Ir vacancies", "PBEsol": "by Ir vacancies", "RPBE": "by Ir vacancies", "optB86b-vdW": "by Ir vacancies"}}}, "notes_on_the_results": {"doubts": ["The route by Ir vacancies has doubts, which its own record lists."]}, "run_times": ["r²SCAN relaxation of the perfect supercell, in our DFT code (144 atoms): 59 s on 16 vCPUs (AMD EPYC).", "r²SCAN single points at the full cutoff, on the fine mesh with a search for lower electronic states, and on the coarse mesh, in our DFT code (144 atoms): 539 s on 32 vCPUs (AMD EPYC).", "single points in PBEsol, RPBE, optB86b-vdW, in our DFT code (144 atoms): 159 s on 8 vCPUs (AMD EPYC).", "relaxations of a reference crystal or molecule in each functional, in our DFT code, 8 runs (1 to 6 atoms): 8 to 46 s each on 8 vCPUs (AMD EPYC, AMD EPYC 9755).", "a search for single sites' forms with the learned potential PET-MAD-S 1.6, which only proposes structures (144 atoms): 243 s on 4 vCPUs (AMD EPYC).", "r²SCAN relaxations of one site, in our DFT code (144 atoms): 344 s on 8 vCPUs (AMD EPYC 9755).", "r²SCAN single points at the full cutoff, on the fine mesh with a search for lower electronic states, and on the coarse mesh, in our DFT code, 4 runs (144 to 145 atoms): 44 to 88 s each on one H100.", "single points in PBEsol, RPBE, optB86b-vdW, in our DFT code, 2 runs (144 to 145 atoms): 30 to 99 s each on one H100.", "a search for forms and paths with the learned potential PET-MAD-S 1.6, which only proposes structures (145 atoms): 783 s on 8 vCPUs (Intel Xeon).", "a stretch of the search for the lowest path, which is many r²SCAN relaxations and elastic bands, in our DFT code (145 atoms): 425 s on one H100."]}